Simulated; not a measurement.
{"formula": "CaCrF5", "space_group": "Immm", "property": "band gap", "method": {"name": "HSE06, without phonons or spin–orbit coupling", "program": "dft", "known_error": "In our tests on 44 magnetic insulators of 3d metals, HSE06 missed the measured gap, mostly an edge of absorption, by 0.7 eV on average, and was usually too wide."}, "notes": ["Whether the gap is direct is judged in the zone of the magnetic cell, which is twice as large as the crystal's primitive cell and folds its bands.", "Excitations within a partly filled d shell can absorb light far below this gap.", "The remaining notes are on the crystal's structure and ground state.", "r²SCAN+U can choose the wrong magnetic order, or give one to a crystal that really has none."], "values": {"band_gap_eV": 5.3, "gap_type": "direct", "least_direct_gap_eV": 5.3, "sizes_of_the_largest_moments_within_atomic_spheres_μB": {"Cr": 2.4}}, "structure": {"cell": {"a": 3.827, "b": 6.511, "c": 8.138}, "sites": [["Ca", "2a", 0, 0, 0], ["Cr", "2c", 0.5, 0.5, 0], ["F", "2d", 0.5, 0, 0.5], ["F", "4h", 0, 0.2949, 0.5], ["F", "4i", 0, 0, 0.2687]], "relaxed_in": "r²SCAN+U (U = 1 eV on Cr)", "starting_structure": "a calculated one from the Alexandria database"}, "ground_state": {"method": "r²SCAN+U", "program": "dft", "energy_above_hull_meV_per_atom": 23, "band_gap_eV": 3.49, "magnetic_order": "antiferromagnetic"}, "notes_on_the_results": {"notes": ["The remaining notes are on the crystal's structure and ground state.", "Another structure of this formula, a measured one (COD 1525475) in space group C2/c, lies 16 meV per atom below the crystal."]}, "run_times": {"this_property": ["HSE06 single point with band energies (14 atoms, 30 k-points, bands at 4 k-points, spin-polarised): 17 s on 16 vCPUs (AMD EPYC)."]}}